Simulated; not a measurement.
{"formula": "PdPtCuAu", "space_group": "P4mm", "property": "electric field gradients and quadrupole couplings", "method": {"name": "r²SCAN", "program": "our DFT code", "known_error": "These runs use's own PAW data, which differ from the ground state's."}, "notes": ["The gradients are for atoms at rest. Vzz is the tensor's principal value of largest size. A coupling is the size of eQVzz/h, for the isotope's tabulated quadrupole moment Q (Stone, IAEA, INDC(NDS)-0833, 2021).", "Spin–orbit coupling is left out, which can move the gradients at and beside Pt and Au. In our tests it moved some heavy elements' by next to nothing, and Bi's in Bi₂Se₃ by over half.", "We haven't compared a gradient at Pt with measurement, so the known error doesn't cover it."], "caution": "Some of these results are doubtful; see the notes after them.", "values": {"sites": {"Pd": {"Vzz_1e21_V_per_m2": -1.16, "asymmetry": 0.0, "isotope": "105Pd", "quadrupole_coupling_size_MHz": 18.5, "highest_NQR_line_MHz": 5.54}, "Pt": {"Vzz_1e21_V_per_m2": -2.21, "asymmetry": 0.0}, "Cu": {"Vzz_1e21_V_per_m2": -0.37, "asymmetry": 0.0, "isotope": "63Cu", "quadrupole_coupling_size_MHz": 1.99, "highest_NQR_line_MHz": 0.994}, "Au": {"Vzz_1e21_V_per_m2": 3.87, "asymmetry": 0.0, "Vzz_axis": "along c", "isotope": "197Au", "quadrupole_coupling_size_MHz": 51.2, "highest_NQR_line_MHz": 25.6}}}, "structure": {"cell": {"a": 2.789, "c": 7.603}, "sites": [["Pd", "1a", 0, 0, 0], ["Pt", "1b", 0.5, 0.5, 0.2604], ["Cu", "1a", 0, 0, 0.4871], ["Au", "1b", 0.5, 0.5, 0.7284]], "relaxed_in": "r²SCAN", "starting_structure": "a calculated one from the Alexandria database"}, "ground_state": {"method": "r²SCAN", "program": "our DFT code", "energy_above_hull_meV_per_atom": 43, "magnetic_order": "none"}, "notes_on_the_results": {"notes": ["By Löwdin's projections in our DFT code, Au's d orbitals hold 9.75 electrons, and dxy + dx²−y² − (dxz + dyz)/2 − dz² is −0.01, with z along the axis of Vzz. These counts move charge from anions to cations, so they compare only between sites with like neighbours, and to about 0.03 electron. A positive imbalance makes Vzz more positive, but uneven p orbitals, which aren't counted, often outweigh it.", "The gradient at Pd and Pt is what is left of large parts that cancel. In our repeats of gradients over 0.3 × 10²¹ V/m² that passed our other checks, our DFT code's and VASP's sizes differed by over a quarter at 3 of 36 sites of Pd.", "The gradient at Au is less sure than the known error says. Those of linear gold(I) were 11 to 38% too small, and those of square-planar gold(III) up to 1.9 mm/s off, most of all where the measured one is near zero.", "At Pd, Pt and Cu, a coarser mesh of k-points may change the gradient by up to a quarter, or by 0.04 × 10²¹ V/m² where it is small."]}, "run_times": {"this_property": ["Our DFT code, r²SCAN single point with electric field gradients (4 atoms, 16,820 k-points): 2.7 min on 4 vCPUs (Intel Xeon).", "Our DFT code, r²SCAN single point with electric field gradients on a coarser k-mesh as a check (4 atoms, 6,776 k-points): 40 s on 4 vCPUs (Intel Xeon).", "Our DFT code, r²SCAN single point (4 atoms, 3,468 k-points): 39 s on 4 vCPUs (AMD EPYC).", "Together these used 16 vCPU-minutes."]}}